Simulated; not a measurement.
{"formula": "Hf2Pd3Zn2", "space_group": "C2/m", "property": "plasma frequency and Fermi velocity", "method": {"name": "r²SCAN", "program": "The DFT code and BoltzTraP2 26.3.1", "known_error": "In our tests on 28 metals, its plasma frequencies missed the measured ones by 13% in the median and were mostly too high, most of all in the magnets Fe and FeSn, at 1.7 and 2.6 times the measured."}, "notes": ["BoltzTraP2 interpolated the bands from 3670 irreducible k-points. The sums over the Fermi surface are at 300 K, without spin–orbit coupling. The plasma frequency is Drude's, unscreened. All electrons are taken to have one mean free path λ, which isn't calculated. Correlations that make electrons heavier are left out."], "structure": {"cell": {"a": 7.97, "b": 4.656, "c": 7.429, "beta": 121.68}, "sites": [["Hf", "4i", 0.4237, 0, 0.1741], ["Pd", "2a", 0, 0, 0], ["Pd", "4i", 0.1928, 0, 0.7403], ["Zn", "4i", 0.2042, 0, 0.3995]], "relaxed_in": "r²SCAN", "starting_structure": "a calculated one from the Alexandria database"}, "values": {"plasma_frequency_eV": 3.38, "rms_fermi_velocity_1e5_m_per_s": 4.33, "resistivity_times_mean_free_path_1e-16_ohm_m2": 20.0, "lowest_plasma_frequency_eV": 3.15, "highest_plasma_frequency_eV": 3.78, "resistivity_times_mean_free_path_along_best_axis_1e-16_ohm_m2": 16.4, "resistivity_times_mean_free_path_along_worst_axis_1e-16_ohm_m2": 22.5}, "ground_state": {"method": "r²SCAN", "program": "dft", "energy_above_hull_meV_per_atom": 69, "magnetic_order": "none"}, "notes_on_the_results": {"notes": ["The plasma frequency is 3.78 eV at 2° from the normal to the ab plane, 3.18 at 2° from a and 3.15 along b, with a root mean square of 3.38. On their own k-mesh, these sums have 0.39 states per eV and atom at the Fermi level.", "The resistivity times λ is 16.4 × 10⁻¹⁶ Ω m² at 5° from the normal to the ab plane and 22.5 across that direction, with a harmonic mean of 20.0."]}, "run_times": {"this_property": ["r²SCAN single point with band energies, 9 runs (7 atoms, 400 k-points): from 11 s (bands at 172 k-points) to 48 s (bands at 1,272 k-points) on 16 vCPUs, summing to 3.0 min.", "BoltzTraP2, band interpolation and Boltzmann transport, 3 runs (7 atoms, 4 bands): from 3 s (172 irreducible k-points) to 10 s (1,272 irreducible k-points) on 4 vCPUs (AMD EPYC), summing to 17 s.", "BoltzTraP2, band interpolation and Boltzmann transport (7 atoms, 4 bands, 3,670 irreducible k-points): 37 s on 32 vCPUs (AMD EPYC).", "Together these used 68 vCPU-minutes."]}}